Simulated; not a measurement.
{"formula": "MgZrIrIn", "space_group": "F-43m", "property": "point defect", "of": {"defect": "Ga on In's site"}, "method": {"name": "DD-RSH-CAM supercell at one k-point, with the atoms held where r²SCAN left them after a search in PBEsol, and corrected for its size", "program": "VASP 6.6.1, with our DFT code for the band gap and the permittivities, and pydefect 0.10.1 for the correction"}, "notes": ["An electron that might trap itself beside it wasn't sought. Only the nearest neighbours are listed, so longer bonds may be left out.", "The remaining notes are on the crystal's structure and ground state.", "In an intermetallic compound, boride, carbide or silicide of a transition metal, the gap in r²SCAN can be too wide as well as too narrow."], "structure": {"cell": {"a": 6.596}, "sites": [["Mg", "4a", 0, 0, 0], ["Zr", "4c", 0.25, 0.25, 0.25], ["Ir", "4b", 0.5, 0.5, 0.5], ["In", "4d", 0.75, 0.75, 0.75]], "relaxed_in": "r²SCAN", "starting_structure": "a calculated one from the Open Quantum Materials Database"}, "values": {"host_band_gap_eV": 0.91, "stable_charges": [0], "transition_levels": []}, "ground_state": {"method": "r²SCAN", "program": "our DFT code", "energy_above_hull_meV_per_atom": 28, "magnetic_order": "none"}, "notes_on_the_results": {"notes": ["Charges from +2 to −2 were calculated, in a supercell of 52 atoms whose images lie 10.4 Å apart. There, at one mean-value k-point, away from Γ, VASP relaxed 15 defect structures with PBEsol, and then, with r²SCAN, the best at each charge that the defect held. A relaxation stops, often at its first step in the second functional, once it is predicted to gain under 4 meV more in the first or 8 meV in the second, and that gain is counted. One that runs out of steps may have up to 50 meV left. The size correction (after Kumagai and Oba) uses a static permittivity of 36.", "VASP then ran DD-RSH-CAM on one of the defect's structures and on the perfect cell, with the atoms held. Those are the states that were stable in r²SCAN or might become so, and the hybrid hasn't tested any other charge. The valence-band top is the perfect cell's highest level, moved by r²SCAN's step from its k-point to the true top, and the gap of 0.9 eV is DD-RSH-CAM's by our DFT code. These values leave out spin–orbit coupling, which narrows the ground state's gap by 0.02 eV. DD-RSH-CAM's share of exact exchange falls from 100% at short range to 5% at long range, which is the inverse of the crystal's electronic permittivity, and is half way between at 0.3 Å. Where a band edge is made of d levels whose shell isn't full, DD-RSH-CAM's gap can be far too wide: by 1 to 3 eV in the monoxides from MnO to NiO (Liu et al., 2020, J. Phys.: Condens. Matter 32, 015502). In our tests it is 0.7 eV too wide in TiO₂, whose shell is empty, and in LiCoO₂, whose cobalt has no moment, it is 6.5 eV where HSE06 gives 4.2.", "The defect is neutral at every Fermi level, with no level found in the gap. No positive state was found to be stable in the gap. No negative state was found to be stable in the gap.", "Counting from the valence-band top, the study from r²SCAN's energies, in HSE06's gap of 1.1 eV, has no level in the gap.", "At a charge of 0, it has 4 Mg at 2.75 Å, 4 Ir at 2.76 Å and 6 Zr at 3.30 Å, where In had 4 Mg at 2.86 Å, 4 Ir at 2.86 Å and 6 Zr at 3.30 Å."], "on_the_method": {"known_error": "This sort of defect wasn't checked systematically, but donors' levels deeper than 0.1 eV were 0.4 eV from measured ones on average, and anion vacancies' 0.2 eV."}}, "run_times": {"this_property": ["Our DFT code, r²SCAN DFPT permittivity and Born charges with their ground state (4 atoms, 6×6×6 k-mesh, further k-points of its own for the field's response): 14 s on 4 vCPUs (AMD EPYC).", "Our DFT code, RPA@r²SCAN dielectric matrix at one q-point with its ground state (4 atoms, 2×2×2 k-mesh, 644 empty bands, 150 eV screening cutoff): 6 s on 4 vCPUs (Intel Xeon).", "Our DFT code, DD-RSH-CAM single point (4 atoms, 6×6×6 k-mesh): 26 s on 16 vCPUs (Intel Xeon).", "Our DFT code, DD-RSH-CAM's screened stand-in single point with band energies (4 atoms, 6×6×6 k-mesh, bands at 2 k-points): 15 s on 16 vCPUs (AMD EPYC).", "Our DFT code, r²SCAN single point (4 atoms, 5×5×5 k-mesh): 4 s on 4 vCPUs (AMD EPYC).", "Our DFT code, HSE06 single point with band energies (4 atoms, 6×6×6 k-mesh, bands at 2 k-points): 23 s on 16 vCPUs (AMD EPYC).", "Our DFT code, r²SCAN single point with band energies (4 atoms, 7×7×7 k-mesh, bands at 4 k-points): 3 s on 4 vCPUs (AMD EPYC).", "Our DFT code, r²SCAN DFPT Γ-point phonons, permittivity and Born charges with their ground state (4 atoms, 6×6×6 k-mesh, further k-points of its own for the field's response): 15 s on 4 vCPUs (AMD EPYC).", "pydefect, finite-size charge corrections, 12 runs: 2 to 3 s each on 4 vCPUs (AMD EPYC), summing to 31 s.", "Its runs, timed or not, include those on the perfect crystal, and the semilocal search for the defect's structures."]}}